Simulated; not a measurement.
{"series": "Single impacts of O on bare amorphous InGaZnO₄, along the normal, aimed at point 1 of an evenly scattered sequence", "what_changes": "the impact's energy", "about": "These values are gathered from the members' own records, and the series may have further members that aren't given here. A pair of members is compared in the methods that have both. The methods disagree on it if two put it in opposite orders, each by more than any stated margin, and it's otherwise too close to tell if one is within that margin. Signs are counted likewise. A percentage is null where the mean size is within the margin. Agreement between methods doesn't show that they're right.", "quantities": [{"quantity": "the projectile's greatest depth beneath the host's highest atom, in Å", "methods_and_checks": ["Each value is from one trajectory of a neutral atom into a slab at rest, by Born–Oppenheimer dynamics in VASP in the functional that is named. It hasn't been checked against measurements."], "members": [{"member": "5 eV", "note": "The run in r²SCAN was stopped early, at 221 fs. Its own record lists a doubt.", "r²SCAN": 1.14}, {"member": "25 eV", "note": "Its own record lists a doubt.", "r²SCAN": 3.05}]}, {"quantity": "the greatest kinetic energy of any of the slab's atoms, in eV", "methods_and_checks": ["Each value is from one trajectory of a neutral atom into a slab at rest, by Born–Oppenheimer dynamics in VASP in the functional that is named. It hasn't been checked against measurements."], "members": [{"member": "5 eV", "note": "The run in r²SCAN was stopped early, at 221 fs. Its own record lists a doubt.", "r²SCAN": 2.09}, {"member": "25 eV", "note": "Its own record lists a doubt.", "r²SCAN": 14.13}]}, {"quantity": "the potential energy at the step with the greatest force on the projectile, in eV", "methods_and_checks": ["Single points in VASP on structures from one r²SCAN trajectory for each member, counted from the slab at rest and the projectile far away. All the methods share those structures, and what an impact leaves is partly chance, so their agreement doesn't make a jump between members a trend. No such energy has been checked against a measurement."], "members": [{"member": "5 eV", "note": "The run in r²SCAN was stopped early, at 221 fs. Its own record lists a doubt.", "r²SCAN": 1.88, "r²SCAN+rVV10": 1.78, "PBEsol": 0.97, "RPBE": 2.23}, {"member": "25 eV", "note": "Its own record lists a doubt.", "r²SCAN": 11.86, "r²SCAN+rVV10": 11.75, "PBEsol": 10.48, "RPBE": 12.23}], "agreement": {"margin": 0.2, "all methods": {"on_each_member's_sign": {"agree": 2, "disagree": 0}, "on_each_pair's_order": {"agree": 1, "disagree": 0}}, "r²SCAN+rVV10 against r²SCAN": {"on_each_member's_sign": {"agree": 2, "disagree": 0}, "on_each_pair's_order": {"agree": 1, "disagree": 0}, "mean_difference": -0.105, "mean_absolute_difference_as_percent_of_the_mean_size": 1.5, "mean_absolute_difference_in_changes_between_members_as_percent_of_their_mean_size": 0.1}, "PBEsol against r²SCAN": {"on_each_member's_sign": {"agree": 2, "disagree": 0}, "on_each_pair's_order": {"agree": 1, "disagree": 0}, "mean_difference": -1.14, "mean_absolute_difference_as_percent_of_the_mean_size": 16.7, "mean_absolute_difference_in_changes_between_members_as_percent_of_their_mean_size": 4.7}, "RPBE against r²SCAN": {"on_each_member's_sign": {"agree": 2, "disagree": 0}, "on_each_pair's_order": {"agree": 1, "disagree": 0}, "mean_difference": 0.36, "mean_absolute_difference_as_percent_of_the_mean_size": 5.2, "mean_absolute_difference_in_changes_between_members_as_percent_of_their_mean_size": 0.2}}}]}